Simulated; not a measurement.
{"formula": "HfNbBi", "space_group": "C2/m", "property": "optical response and colour of a metal", "method": {"name": "r²SCAN", "program": "dft", "known_error": "In our tests on 21 metals, its reflectance near 633 nm missed the measured one by 4 percentage points in the median, but by 19 to 28 in copper, TiN and AuAl₂, and in an earlier test by 38 in VN."}, "notes": ["The spectrum is that of independent particles, without local fields or spin–orbit coupling. The free electrons' damping isn't calculated, but taken as 0.1 eV. The transitions between bands are smeared by 0.1 eV, and their lifetimes, which would smooth peaks and dips, are left out.", "A reflectance is a flat surface's at normal incidence, and the colour is that of its mirror reflection in daylight. They and ε are means over polarisations. The film is free-standing and has that mean ε, and the sunlight is AM1.5G. The sphere is far smaller than the wavelength, and a value for a range is a mean over photon energy. The dip is the lowest clear local minimum from 390 to 750 nm, and its place is only rough.", "The lowest plasmon is taken as the first energy at which ε₁ rises through zero with an ε₂ under 2, or under 5 if that zero is sharp. The strongest peak of energy loss can lie far higher. Over 8 eV ε₁ often grazes zero, so the plasmon can be many eV wide, and another zero could have counted. Its energy hasn't been tested against measurement."], "values": {"unscreened_plasma_energy_of_free_electrons_eV": 3.47, "least_unscreened_plasma_energy_over_polarisations_eV": 2.18, "polarisation_of_plasmon_and_onset": "in the direction in which the crystal conducts best", "lowest_plasmon_eV": 18.0, "interband_onset_eV": null, "reflectance_percent": {"450 nm": 49, "550 nm": 51, "633 nm": 52, "650 nm": 51}, "permittivity_at_633_nm": {"ε1": 9.8, "ε2": 23}, "dip_in_reflectance": {"wavelength_nm": 400, "reflectance_percent": 48}, "interband_ε2": {"0.5 eV": 28, "0.75 eV": 24, "1 eV": 21, "1.25 eV": 20, "1.5 eV": 21, "2 eV": 23, "3 eV": 17, "5 eV": 12}, "colour_CIELAB": {"L*": 77, "a*": 0, "b*": 2, "C*": 2}, "sunlight_absorbed_by_an_opaque_piece_percent": 48, "daylight_through_a_10_nm_film_percent": 21, "width_of_hyperbolic_range_eV": 0.0, "absorption_of_a_small_sphere_in_water_um2_per_um3": {"400 to 700 nm": 11, "700 to 1350 nm": 4.4}, "mean_interband_ε2_from_800_to_2500_nm": 22}, "structure": {"cell": {"a": 10.818, "b": 3.628, "c": 7.616, "beta": 108.8}, "sites": [["Hf", "4i", 0.0825, 0, 0.2153], ["Nb", "4i", 0.3599, 0, 0.054], ["Bi", "4i", 0.1634, 0, 0.6562]], "relaxed_in": "r²SCAN", "starting_structure": "a calculated one from the Alexandria database"}, "ground_state": {"method": "r²SCAN", "program": "dft", "energy_above_hull_meV_per_atom": 64, "magnetic_order": "none"}, "notes_on_the_results": {"notes": ["The free electrons' plasma energy is 3.47 eV (4.6 along b, 3.2 at 6° from a and 2.2 nearly perpendicular to the ab plane). The plasmon is given for light polarised in the direction in which the crystal conducts best. That polarisation's ε₁ first rises through zero at 0.97 eV, but with an ε₂ of 20 that is too damped to count as a plasmon. The lowest zero that is sharp, or has little loss, is the plasmon at 18.00 eV.", "For light polarised in the direction in which the crystal conducts best, the ε₂ of the transitions between bands is already over 1 at 0.3 eV, the lowest energy that is looked at, so no onset is given. A clear window, in which it stays under 1 just above the plasmon, is looked for only where the plasmon lies under 5 eV.", "At 633 nm, depending on the polarisation, the reflectance runs from 51 to 53%, a contrast of 3 points by the unrounded values.", "The absorption of a small sphere of it in water has no strong, clear peak between 0.5 and 5 eV, but rises to 45 μm² per μm³ by 5 eV. The sphere's plasmon needs ε₁ near −3.5 and a small ε₂.", "From 3.32 eV to 4.35 eV, ε₁ is negative for one polarisation and positive for another, and that is the widest of several such stretches. But to count as hyperbolic it has to be larger in size than ε₂ in both, and no such range is 0.05 eV wide. Within that stretch it comes nearest at 4.15 eV, where ε is −2.9 + 19i at 33° from c and 2.5 + 17i at 14° from a."]}, "run_times": {"this_property": ["r²SCAN single point with independent-particle optics (6 atoms, 480 k-points, 240-point k-mesh for the optics, 116 bands, k·p interpolation between the k-points): 2.9 min on 4 vCPUs (Intel Xeon)."]}}